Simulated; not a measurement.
{"formula": "YCuSnSeS2", "space_group": "Cmcm", "property": "Bader charges", "method": {"name": "r²SCAN, with Bader's analysis of the density", "program": "our DFT code", "known_error": "In our tests on over 100 crystals, our DFT code's and VASP's mean charges of an element differed by 0.01 e in the median, and by about 0.3 e at most, in perchlorates, where our DFT code's match a calculation with all the electrons."}, "notes": ["A Bader charge is not an oxidation state: in a salt it's usually smaller, and in an alloy it also counts how the atoms share the space.", "Our own script averages the atoms' charges, and gives any maximum of the density on a bond between two like atoms of a non-metal or metalloid to those atoms.", "The values leave out spin–orbit coupling.", "The remaining notes are on the crystal's structure and ground state.", "r²SCAN puts Cu's and Ag's filled d levels too high, so such a compound's gap is typically 0.6 to 1.1 eV too narrow, and can close."], "values": {"mean_charges_e": {"Y": 1.97, "Cu": 0.34, "Sn": 1.11, "Se": -1.08, "S": -1.18}, "mean_basin_volumes_Å3": {"Y": 14.5, "Cu": 13.3, "Sn": 22.8, "Se": 28.9, "S": 27.6}}, "structure": {"cell": {"a": 3.921, "b": 13.015, "c": 10.552}, "sites": [["Y", "4a", 0, 0, 0], ["Cu", "4c", 0, 0.469, 0.25], ["Sn", "4c", 0, 0.7706, 0.25], ["Se", "4c", 0, 0.0882, 0.25], ["S", "8f", 0, 0.3652, 0.0737]], "relaxed_in": "r²SCAN", "starting_structure": "a calculated one from the Open Quantum Materials Database"}, "ground_state": {"method": "r²SCAN", "program": "our DFT code", "energy_above_hull_meV_per_atom": 81, "magnetic_order": "none"}, "run_times": {"this_property": ["Our DFT code, r²SCAN single point with Bader charges (12 atoms, 180 k-points): 35 s on 4 vCPUs (AMD EPYC)."]}}